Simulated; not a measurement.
{"formula": "Mg4Cu3Au", "space_group": "P4/mmm", "property": "electric field gradients and quadrupole couplings", "method": {"name": "r²SCAN", "program": "dft", "known_error": "In our tests on 74 crystals, 83 quadrupole couplings of various elements lay typically 10% from the measured ones, and within 25% four times in five, though small ones can be far off."}, "notes": ["Spin–orbit coupling is left out, which can move the gradients at and beside Au. In our tests it moved some heavy elements' by next to nothing, and Bi's in Bi₂Se₃ by over half."], "caution": "Some of these results are doubtful; see the notes after them.", "structure": {"cell": {"a": 4.45, "c": 6.374}, "sites": [["Mg", "4i", 0, 0.5, 0.244], ["Cu", "1a", 0, 0, 0], ["Cu", "1b", 0, 0, 0.5], ["Cu", "1c", 0.5, 0.5, 0], ["Au", "1d", 0.5, 0.5, 0.5]], "relaxed_in": "r²SCAN", "starting_structure": "a calculated one from the Alexandria database"}, "values": {"sites": null}, "ground_state": {"method": "r²SCAN", "program": "dft", "energy_above_hull_meV_per_atom": 72, "magnetic_order": "none"}, "notes_on_the_results": {"notes": ["The gradients are for atoms at rest. Vzz is the tensor's principal value of largest size, in 10²¹ V/m², and η its asymmetry. C_Q is the size of eQVzz/h, for ¹⁹⁷Au, which has spin 3/2 and Q = +547 mb (Stone, IAEA, INDC(NDS)-0833, 2021). A site's number counts its element's sites in the structure's order. None is given as a value, since a gradient at Au didn't settle.", "The gradient at Au didn't settle, since its Vzz of about +0.53 changes by 0.43 on a coarser mesh of k-points.", "Vzz at other sites: Mg +0.13 (with η = 0.94, so of unsure sign), Cu1 +0.04, Cu2 −0.21, Cu3 +0.57. Vzz at Cu1 and Cu2 is unsure, since it changes much with the k-points.", "At another element's site that isn't called unsure, a coarser mesh of k-points may change the gradient by up to a quarter, or by 0.04 × 10²¹ V/m² where it is small."]}, "run_times": {"this_property": ["r²SCAN single point with electric field gradients (8 atoms, 2,916 k-points, 800 eV cutoff): 35 s on 16 vCPUs (AMD EPYC).", "r²SCAN single point with electric field gradients (8 atoms, 1,372 k-points, 800 eV cutoff): 66 s on 4 vCPUs (AMD EPYC).", "Together these used 14 vCPU-minutes."]}}